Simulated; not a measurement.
{"formula": "Y3AlO6", "space_group": "Cmc2_1", "property": "quasiparticle band gap", "method": {"name": "G₀W₀ from r²SCAN, without phonons or spin–orbit coupling, but for the values that name the coupling", "program": "dft", "known_error": "In our tests on 25 oxides such as SnO₂, CaO and LaAlO₃, G₀W₀ from r²SCAN missed 12 measured band gaps by 0.4 eV on average, either way, and lay 0.3 above 13 edges of absorption."}, "notes": ["For the gap with spin–orbit coupling, each band edge is moved as the coupling moves it in r²SCAN.", "Excitons absorb light below this gap: by some tens of meV in a covalent semiconductor, by up to several tenths of an eV in an oxide, and by 1 to 4 eV where molecular ions or separate groups, such as NO₂⁻ or VO₄³⁻, hold them.", "The DFT code gives the quasiparticle levels, and our own scripts extrapolate them in plane waves and k-points and interpolate them onto a denser mesh of k-points.", "Coordinates of k are in the reciprocal axes of the conventional cell."], "caution": "The crystal's structure or ground state is in some doubt; see the notes after the results.", "structure": {"cell": {"a": 8.818, "b": 11.051, "c": 5.355}, "sites": [["Y", "4a", 0, 0.1032, 0], ["Y", "8b", 0.1927, 0.3941, 0.0447], ["Al", "4a", 0, 0.3056, 0.5813], ["O", "4a", 0, 0.2864, 0.2539], ["O", "4a", 0, 0.4548, 0.7065], ["O", "8b", 0.153, 0.238, 0.7453], ["O", "8b", 0.1605, 0.0157, 0.2738]], "relaxed_in": "r²SCAN", "starting_structure": "a calculated one from the Materials Project"}, "values": {"band_gap_eV": 6.74, "gap_type": "indirect", "valence_top_at": "zone-boundary point k = (0, 1, 0)", "conduction_bottom_at": "Γ", "least_direct_gap_eV": 6.88, "least_direct_gap_at": "Γ", "numerical_error_eV": 0.09, "quasiparticle_weight_at_valence_top": 0.78, "quasiparticle_weight_at_conduction_bottom": 0.84, "gap_between_the_same_states_in_r²SCAN_eV": 5.11, "gap_between_the_same_states_with_bare_exchange_eV": 14.4, "band_gap_with_spin_orbit_eV": 6.74, "least_direct_gap_with_spin_orbit_eV": 6.88}, "ground_state": {"method": "r²SCAN", "program": "dft", "energy_above_hull_meV_per_atom": 15, "band_gap_eV": 5.11, "magnetic_order": "none"}, "notes_on_the_results": {"notes": ["On 32 k-points, with the screening and the empty bands cut off at 100 eV, G₀W₀'s gap is an unconverged 6.20 eV. Extrapolating the mesh, from 12 and 32 points, changes that by −0.01 eV. Extrapolating the basis, by runs with harder PAW files and cutoffs of up to 260 eV on a coarser mesh, and by a remainder that is fitted to higher cutoffs in small cells, changes it by +0.55 eV. The numerical error is about ±0.09 eV, mostly from the basis.", "Spin–orbit coupling changes r²SCAN's gap by under 0.02 eV.", "The remaining notes are on the crystal's structure and ground state.", "Learned potentials relaxed some other structures of this formula and put them higher, and DFT didn't calculate them, so one may still be lower."]}, "run_times": {"this_property": ["G₀W₀@r²SCAN quasiparticle energies with their ground state, 4 runs (20 atoms): from 18 s (2 k-points, 664 bands, 100 eV screening cutoff) to 2.0 min (12 k-points, 664 bands, 100 eV screening cutoff) on 4 vCPUs (AMD EPYC), summing to 4.0 min.", "G₀W₀@r²SCAN quasiparticle energies with their ground state, 2 runs (20 atoms): 38 s (2 k-points, 2,563 bands, 260 eV screening cutoff) and 66 s (32 k-points, 664 bands, 100 eV screening cutoff) on 16 vCPUs (AMD EPYC).", "r²SCAN single point with band energies (20 atoms, 48 k-points, bands at 9 k-points): 24 s on 4 vCPUs (Intel Xeon Platinum 8488C).", "r²SCAN+SOC single point with band energies (20 atoms, 48 k-points, with a search for the band edges over many further k-points): 4 s on one H100 GPU.", "Together these used 45 vCPU-minutes and 4 s of an H100."]}}